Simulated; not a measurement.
{"formula": "V12CrGa3", "space_group": "Pmmm", "property": "magnetic moments under pressure", "method": {"name": "r²SCAN, from cells of slightly less and more volume with the shape and atoms relaxed, at 0 K", "program": "dft", "known_error": "In our tests of r²SCAN on three strongly magnetic metals, the net moment's fall with pressure was within 12% of the measured one in two of them, but three times too small in YFe₂, and in 29 crystals whose d ln m/d ln V was 1 or more, another meta-GGA found no magnetic order in half, and typically differed by a factor of two in the rest."}, "notes": ["The remaining notes are on the crystal's structure and ground state.", "r²SCAN puts the magnetic metals Cr, Fe and Co too low in energy beside many of their compounds, so one that has been made can seem unstable, most of all where that element is among its competing phases.", "r²SCAN can give a metal moments that are too large, or that the real one lacks, and can choose the wrong order."], "values": {"log_moment_slope_with_log_volume": 4.17, "hydrostatic_bulk_modulus_GPa": 172}, "structure": {"cell": {"a": 4.748, "b": 4.757, "c": 9.464}, "sites": [["V", "2i", 0.257, 0, 0], ["V", "2j", 0.2524, 0, 0.5], ["V", "2r", 0, 0.5, 0.1218], ["V", "2r", 0, 0.5, 0.3761], ["V", "4v", 0.5, 0.256, 0.2457], ["Cr", "1f", 0.5, 0.5, 0], ["Ga", "1h", 0.5, 0.5, 0.5], ["Ga", "2q", 0, 0, 0.2498]], "relaxed_in": "r²SCAN", "starting_structure": "a calculated one from the Alexandria database"}, "ground_state": {"method": "r²SCAN", "program": "dft", "energy_above_hull_meV_per_atom": 30, "magnetic_order": "ferrimagnetic"}, "notes_on_the_results": {"notes": ["With 2% less and more volume (steps of 0.02 in ln V), and the shape and atoms relaxed, in the same magnetic order, the pressure changes by +3.57 and −3.31 GPa, which is a bulk modulus of 172 GPa. Each 1% of volume changes a by 0.35%, b by 0.32% and c by 0.33%.", "The integral of the spin density's size, which is 0.49 μB per atom, changes by −9.05% when squeezed and by +7.62% when stretched, so d ln m/d ln V is 4.17. The net moment changes by −0.274 and +0.182 μB per formula unit."]}, "run_times": {"this_property": ["r²SCAN relaxation in a fixed cell, 6 runs (16 atoms, 448 k-points, spin-polarised): from 67 s to 2.5 min (both of those: 4 steps) on 16 vCPUs (Intel Xeon), summing to 11 min."]}}